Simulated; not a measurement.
{"formula": "C6H16N6O10Zn", "space_group": "C2/c", "property": "electric field gradients and quadrupole couplings", "method": {"name": "r²SCAN+rVV10", "program": "dft", "known_error": "In our tests on 74 crystals, 83 quadrupole couplings of various elements lay typically 10% from the measured ones, and within 25% four times in five, though small ones can be far off."}, "notes": ["The gradients are for atoms at rest. Vzz is the tensor's principal value of largest size. A coupling is the size of eQVzz/h, for the isotope's tabulated quadrupole moment Q (Stone, IAEA, INDC(NDS)-0833, 2021). A site's number counts its element's sites in the structure's order.", "Our tests had no ²H, and no ¹⁴N in a molecule. Where water or a CH₃, NH₃ or NH₄ group turns, a measured coupling is an average, and can be far smaller.", "The remaining notes are on the crystal's structure and ground state.", "In a crystal of molecules, the gap in r²SCAN+rVV10 was typically 35 to 45% narrower than by G₀W₀ in our tests."], "caution": "Some of these results are doubtful; see the notes after them.", "values": {"sites": {"Zn": {"Vzz_1e21_V_per_m2": 3.32, "asymmetry": 0.89, "isotope": "67Zn", "quadrupole_coupling_size_MHz": 9.79, "highest_NQR_line_MHz": 2.63}, "C1": {"Vzz_1e21_V_per_m2": 3.63, "asymmetry": 0.27}, "C2": {"Vzz_1e21_V_per_m2": 2.98, "asymmetry": 0.03}, "C3": {"Vzz_1e21_V_per_m2": 3.87, "asymmetry": 0.28}, "O1": {"Vzz_1e21_V_per_m2": -10.8, "asymmetry": 0.65, "isotope": "17O", "quadrupole_coupling_size_MHz": 6.68, "highest_NQR_line_MHz": 1.87}, "O2": {"Vzz_1e21_V_per_m2": -10.8, "asymmetry": 0.77, "isotope": "17O", "quadrupole_coupling_size_MHz": 6.67, "highest_NQR_line_MHz": 1.83}, "O3": {"Vzz_1e21_V_per_m2": -10.7, "asymmetry": 0.86, "isotope": "17O", "quadrupole_coupling_size_MHz": 6.63, "highest_NQR_line_MHz": 1.79}, "O4": {"Vzz_1e21_V_per_m2": -12.6, "asymmetry": 0.44, "isotope": "17O", "quadrupole_coupling_size_MHz": 7.79, "highest_NQR_line_MHz": 2.26}, "O5": {"Vzz_1e21_V_per_m2": -13.1, "asymmetry": 0.43, "isotope": "17O", "quadrupole_coupling_size_MHz": 8.1, "highest_NQR_line_MHz": 2.35}, "N1": {"Vzz_1e21_V_per_m2": -7.87, "asymmetry": 0.4, "Vzz_axis": "at 78° to the line to its nearest atom, an H", "isotope": "14N", "quadrupole_coupling_size_MHz": 3.89, "highest_NQR_line_MHz": 3.31}, "N2": {"Vzz_1e21_V_per_m2": -7.79, "asymmetry": 0.38, "Vzz_axis": "at 87° to the line to its nearest atom, an H", "isotope": "14N", "quadrupole_coupling_size_MHz": 3.85, "highest_NQR_line_MHz": 3.26}, "N3": {"Vzz_1e21_V_per_m2": -7.74, "asymmetry": 0.41, "Vzz_axis": "at 86° to the line to its nearest atom, an H", "isotope": "14N", "quadrupole_coupling_size_MHz": 3.83, "highest_NQR_line_MHz": 3.26}, "H1": {"Vzz_1e21_V_per_m2": 3.12, "asymmetry": 0.19, "isotope": "2H", "quadrupole_coupling_size_MHz": 0.215, "highest_NQR_line_MHz": 0.172}, "H2": {"Vzz_1e21_V_per_m2": 3.22, "asymmetry": 0.2, "isotope": "2H", "quadrupole_coupling_size_MHz": 0.223, "highest_NQR_line_MHz": 0.178}, "H3": {"Vzz_1e21_V_per_m2": 3.27, "asymmetry": 0.18, "isotope": "2H", "quadrupole_coupling_size_MHz": 0.226, "highest_NQR_line_MHz": 0.18}, "H4": {"Vzz_1e21_V_per_m2": 3.06, "asymmetry": 0.21, "isotope": "2H", "quadrupole_coupling_size_MHz": 0.212, "highest_NQR_line_MHz": 0.17}, "H5": {"Vzz_1e21_V_per_m2": 2.7, "asymmetry": 0.12, "isotope": "2H", "quadrupole_coupling_size_MHz": 0.187, "highest_NQR_line_MHz": 0.146}, "H6": {"Vzz_1e21_V_per_m2": 3.12, "asymmetry": 0.21, "isotope": "2H", "quadrupole_coupling_size_MHz": 0.216, "highest_NQR_line_MHz": 0.173}, "H7": {"Vzz_1e21_V_per_m2": 3.3, "asymmetry": 0.19, "isotope": "2H", "quadrupole_coupling_size_MHz": 0.228, "highest_NQR_line_MHz": 0.182}, "H8": {"Vzz_1e21_V_per_m2": 3.28, "asymmetry": 0.1, "isotope": "2H", "quadrupole_coupling_size_MHz": 0.227, "highest_NQR_line_MHz": 0.176}}}, "structure": {"cell": {"a": 13.465, "b": 10.058, "c": 11.156, "beta": 114.43}, "sites": [["Zn", "4e", 0, 0.1664, 0.25], ["C", "8f", 0.1208, 0.1344, 0.5264], ["C", "8f", 0.1232, 0.3259, 0.8979], ["C", "8f", 0.1257, 0.2853, 0.4979], ["O", "8f", 0.0792, 0.3194, 0.3789], ["O", "8f", 0.0797, 0.0599, 0.4267], ["O", "8f", 0.1332, 0.152, 0.1987], ["O", "8f", 0.1573, 0.0983, 0.6436], ["O", "8f", 0.1744, 0.363, 0.5913], ["N", "8f", 0.1013, 0.3586, 1.0009], ["N", "8f", 0.1313, 0.1993, 0.8695], ["N", "8f", 0.1359, 0.4214, 0.8233], ["H", "8f", 0.1138, 0.2877, 0.071], ["H", "8f", 0.1186, 0.4539, 0.0335], ["H", "8f", 0.1154, 0.1233, 0.919], ["H", "8f", 0.1197, 0.4827, 0.3389], ["H", "8f", 0.1392, 0.0595, 0.1694], ["H", "8f", 0.1417, 0.1753, 0.7867], ["H", "8f", 0.1426, 0.3971, 0.7387], ["H", "8f", 0.2024, 0.1654, 0.2762]], "relaxed_in": "r²SCAN+rVV10", "starting_structure": "a calculated one from the Materials Project"}, "ground_state": {"method": "r²SCAN+rVV10", "program": "dft", "energy_above_hull_meV_per_atom": 47, "magnetic_order": "none"}, "notes_on_the_results": {"notes": ["By Löwdin's projections, N1's p orbital along the axis of Vzz holds 1.68 electrons, and the two across it 1.28 each on average; N2's p orbital along the axis of Vzz holds 1.67 electrons, and the two across it 1.29 each on average; N3's p orbital along the axis of Vzz holds 1.67 electrons, and the two across it 1.29 each on average. These counts move charge from anions to cations, so they compare only between sites with like neighbours, and to about 0.03 electron. In our tests such counts followed large changes of a gradient, but not always those of about 10%.", "Where the asymmetry is near 1, Vzz's sign and axis say little."]}, "run_times": {"this_property": ["r²SCAN+rVV10 single point with electric field gradients (78 atoms, 60 k-points): 36 s on 16 vCPUs (Intel Xeon).", "r²SCAN+rVV10 single point (78 atoms, 60 k-points): 82 s on 16 vCPUs (Intel Xeon).", "Together these used 31 vCPU-minutes."]}}